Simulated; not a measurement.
{"formula": "PbCuPuS3", "space_group": "P2_1/m", "property": "refractive index and optical absorption", "method": {"name": "r²SCAN by independent particles, moved to HSE06's gap, without excitons, local fields, phonons or spin–orbit coupling", "program": "dft", "known_error": "In our test on PbTe, whose gap spin–orbit coupling nearly closes, this method falsely made it a solar cell of 28% efficiency."}, "notes": ["Spin–orbit coupling, which is left out, splits a partly filled f shell, and may change the gap and this spectrum markedly.", "The onsets share the error of HSE06's gap. We have no test on such magnets, and in our tests on four magnetic dioxides of actinides HSE06 missed the measured gap by 0.3 eV on average.", "Coordinates of k are in the reciprocal axes of the conventional cell.", "The remaining notes are on the crystal's structure and ground state.", "A partly filled 5f shell has several states in r²SCAN, and a calculation can end in one that is up to 0.1 eV per atom above the lowest, with another gap and another ranking of the magnetic orders. An order of the 5f electrons can distort a crystal far more here than it really does: in our tests it strained a cubic one by 3.5%.", "r²SCAN puts the filled 5f levels of plutonium too high and the empty ones too low, so the real gap may be much wider than r²SCAN's.", "The ground state's two gaps alone don't show whether spin–orbit coupling has inverted the bands.", "With spin–orbit coupling a gap in r²SCAN is usually too narrow, unless the bands are inverted, so it needn't be nearer the real one than the gap without.", "r²SCAN can choose the wrong magnetic order, or give one to a crystal that really has none."], "caution": "Some of these results are doubtful; see the notes after them.", "structure": {"cell": {"a": 4.001, "b": 10.538, "c": 6.78, "beta": 107.04}, "sites": [["Pb", "2e", 0.3144, 0.25, 0.4896], ["Cu", "2e", 0.5284, 0.25, 0.0572], ["Pu", "2a", 0, 0, 0], ["S", "2e", 0.9225, 0.25, 0.8544], ["S", "4f", 0.365, 0.5752, 0.7256]], "relaxed_in": "r²SCAN", "starting_structure": "a calculated one from the Alexandria database"}, "values": {"refractive_index_at_long_wavelengths": 2.84, "electronic_permittivity": 8.07, "refractive_index_at_589_nm": 3.36, "refractive_index_at_589_nm_by_polarisation": {"at 4° from c": 3.07, "along b": 3.33, "nearly perpendicular to the bc plane": 3.65}, "birefringence_at_long_wavelengths": 0.208, "birefringence_at_589_nm": 0.577, "abbe_number": null, "onset_of_direct_absorption_at_1_per_μm_eV": 1.96, "onset_above_band_gap_eV": 0.07, "onset_of_direct_absorption_at_10_per_μm_eV": 2.3, "direct_absorption_at_589_nm_per_μm": 6.0, "efficiency_of_an_ideal_solar_cell_0.5_μm_thick_by_direct_absorption_percent": 22.9}, "ground_state": {"method": "r²SCAN", "program": "dft", "energy_above_hull_meV_per_atom": 15, "magnetic_order": "ferromagnetic", "kind_of_order_is_decided_in_this_method": false}, "notes_on_the_results": {"notes": ["Spin–orbit coupling takes much of r²SCAN's gap, so this spectrum, which lacks it, may be far from the real one.", "Every transition is moved up by 1.20 eV, which makes the least direct gap 1.89 eV, as in HSE06. That is also its band gap.", "The transition across r²SCAN's least direct gap, at the zone-boundary point k = (0.5, 0, 0), is forbidden or nearly so: its Kane energy 2|p|²/m is under 0.01 eV. The first transition at that point whose mean Kane energy is 1 eV or more lies 1.98 eV higher.", "The polarisations' onsets lie close together: their spread, from where one reaches 1 per μm to where all do, is 0.07 eV.", "Up to 9 eV, the mean ε₂, smoothed by 0.1 eV, has peaks of 3.3 at 2.8 eV, 10 at 4.8 eV and 10 at 6.6 eV.", "Light of 589 nm lies above the direct gap, so the index there is the real part of a complex one, which we haven't tested and which can change fast with the wavelength. The mean index doesn't rise from 656 nm to 486, where it is 3.21 and 3.18, so it has no Abbe number.", "Sunlight (AM1.5G) offers 17.3 mA/cm² above the band gap of 1.89 eV, of which a film 500 nm thick on a mirror, with no reflection at its front, absorbs 15.7. With only the radiative loss of a perfect absorber with that gap, a film's efficiency would be 22.9%. That is as uncertain as the absorption near the edge.", "The shift exceeds the gap that it corrects, so the strength of the absorption near the edge is uncertain. Where that absorption is strong, the index is uncertain too, even at long wavelengths. In a magnet one shift for all transitions is crude, and those within an ion's own shell, which colour many such crystals, are missing. With Pb and Pu, spin–orbit coupling could lower the edge by anything from almost nothing to about 1.2 eV, and no value from this spectrum is corrected for that. If p, d or f levels of Pb and Pu form a band edge, spin–orbit coupling mixes them, which can brighten a weak or forbidden transition, though not one that parity forbids. r²SCAN misplaces the f levels of Pu, so the transitions from or to them are unreliable.", "The remaining notes are on the crystal's structure and ground state.", "The crystal's relaxation began in space group Cmcm with 12 atoms in the primitive cell, and didn't keep that symmetry.", "The ground state's moments on plutonium are the spins alone, without the orbital moments that spin–orbit coupling brings. The real moments on plutonium, and their order, may be quite different, or they may vanish.", "The magnetic order is undecided, since an order that lay near or below parallel spins in rougher runs has no final run on this structure.", "The gap depends on the magnetic order: on the k-points of the final runs in r²SCAN, an order with opposed spins at +6.6 meV per Pu has a gap about 0.3 eV wider than the given order's."]}, "run_times": {"this_property": ["HSE06 single point with band energies, 2 runs (12 atoms, 24 k-points, bands at 5 k-points, spin-polarised): 4.8 to 9.8 min each on 16 vCPUs.", "PBEsol+U single point, 2 runs (12 atoms, 12 k-points, spin-polarised): 27 s to 1.8 min each on 4 vCPUs (Intel Xeon).", "PBEsol+U search for the lowest filling of the orbitals (12 atoms, 12 k-points, spin-polarised, light settings): 98 s on 4 vCPUs (Intel Xeon).", "r²SCAN single point with independent-particle optics, 2 runs (12 atoms, 162 k-points, spin-polarised): 4.1 min (1 k-point for the optics, 42 empty bands) and 17 min (76 empty bands, k·p interpolation between the k-points) on 16 vCPUs (Intel Xeon).", "Together these used 9.7 vCPU-hours."]}}